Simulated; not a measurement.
{"formula": "AgAs3O8", "space_group": "C2/m", "property": "lattice thermal conductivity", "of": {"temperature_K": 300}, "method": {"name": "harmonic phonons by finite displacements in r²SCAN", "program": "Our DFT code for the forces and phonopy 4.13 for the interpolation, with our own scripts for the force constants and sums", "known_error": "In our tests of r²SCAN, 11 of 136 crystals with a measured structure had an imaginary mode, and in 7 crystals whose lowest mode was at 20i to 73i cm⁻¹, VASP's lay within 9 cm⁻¹ of it."}, "notes": ["Wavevectors q are in the reciprocal axes of the conventional cell.", "The remaining notes are on the crystal's structure and ground state.", "r²SCAN puts Cu's and Ag's filled d levels too high, so such a compound's gap is typically 0.8 to 1.5 eV too narrow, and can close."], "values": {"conductivity_W_per_m_K": null}, "structure": {"cell": {"a": 7.931, "b": 5.252, "c": 7.601, "beta": 88.77}, "sites": [["Ag", "2a", 0, 0, 0], ["As", "2c", 0, 0, 0.5], ["As", "4i", 0.3499, 0, 0.7033], ["O", "4i", 0.2261, 0, 0.5208], ["O", "4i", 0.2708, 0, 0.9022], ["O", "8j", 0.0173, 0.2414, 0.3249]], "relaxed_in": "r²SCAN", "starting_structure": "a calculated one from the Open Quantum Materials Database"}, "ground_state": {"method": "r²SCAN", "program": "our DFT code", "energy_above_hull_meV_per_atom": 39, "magnetic_order": "none"}, "notes_on_the_results": {"notes": ["No conductivity was calculated, since the Boltzmann equation needs every phonon to be real.", "There are imaginary modes at 2 of the 6 wavevectors that were calculated. The lowest calculated mode is 45i cm⁻¹ at the zone-boundary point q = (1, 0, 0). It has 98% of its kinetic energy on O. O moves furthest. So the crystal would distort at 0 K, unless zero-point motion prevents it. Heat can make such a structure stable, which harmonic phonons can't show."]}, "run_times": {"this_property": ["Our DFT code, r²SCAN single point, 27 runs (12 atoms, 128 k-points): 20 to 30 s each on 4 vCPUs (AMD EPYC), summing to 12 min.", "Our DFT code, r²SCAN single point, 74 runs (24 atoms, 64 k-points): 10 to 20 s each on 16 vCPUs (AMD EPYC), summing to 18 min.", "Our DFT code, r²SCAN DFPT permittivity and Born charges with their ground state (12 atoms, 128 k-points, further k-points of its own for the field's response): 48 s on 16 vCPUs (AMD EPYC).", "phonopy, phonon spectrum and thermal properties from given force constants (12 atoms): 4 s on 4 vCPUs (AMD EPYC).", "phonopy, phonon density of states from given force constants (12 atoms): 2 s on 4 vCPUs (AMD EPYC).", "Together these used 5.8 vCPU-hours."]}}